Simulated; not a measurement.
{"fragment": "Mo(CH2CHCH2)Cp(CO)2", "formula": "MoC10H10O2", "covered_by": "NH*, 16 in the cell, or 9.1 a nm²", "abbreviations": {"Cp": "cyclopentadienyl, C5H5"}, "face": "Mo(110)", "about": "Part of a network of reactions for the thermal atomic layer deposition of Mo on itself. The slab was cut from the crystal at rev-vdW-DF2's lattice (a = 3.149 Å), and is 6.7 Å thick, with its lowest 50% of atoms held. In rev-vdW-DF2's tests of this slab with Cl, CO and an adatom, a finer k-mesh than the energies' moved an energy of adsorption by up to 0.03 eV (1.5%), a wider cell (where the site was the same) by 0.02 eV (0.8%), and more held layers by 0.02 eV (0.9%), where the percentages are of those energies' mean size. ", "method": "Plane-wave PAW DFT in our DFT code. rev-vdW-DF2 made the structures and vibrations, from starts that learned potentials proposed, and r²SCAN+rVV10, optB88-vdW and RPBE are single points on those structures. optB88-vdW is close kin to rev-vdW-DF2, so their agreement shows little. RPBE has no dispersion, so it binds large fragments too weakly, to the slab and to each other. A star marks what is adsorbed. Energies are electronic, with no zero-point energy unless they say so. PET-MAD ran with D3 dispersion. The slab is Mo100, with its lowest 50 atoms held, in a cell of 1.75 nm² by 25 Å, with a dipole correction. Its k-mesh is 2×2 shifted for structures and 3×3 for energies, which are extrapolated from a Gaussian smearing of 0.2 eV. Each energy had a search for lower electronic states. rev-vdW-DF2's also tested for a magnet, and the other methods have spin only where it found one. In a bond or a structure the slab's atoms are marked (s) and the layer's (l), and z is from the slab's highest atom under the layer alone. Atoms count as bonded within 1.22 times the sum of their covalent radii plus 0.1 Å, and hollows of different stacking aren't told apart. Wavenumbers are with the slab held still, so by the reduced mass the stretch of a bond to one of its atoms is too low, by up to about half where that atom is much the lighter. The layer is held still too, so the stretch of a heavy atom's bond to one of its light atoms can be several times too low. The layer's copies are spectators, and whatever the equation names is added to them. Every structure has that same count, which stay whole on the slab but are arranged anew, and its energy is taken against the layer alone, as its own search arranged it, which needn't be the lowest way. What is added can squeeze the spectators into the rest of a small cell, which can cost more than on a wide face at this coverage. Only a metal atom that is added, bare or in a complex, may bond to spectators, and not if one of its ligands is their like. Any other bond to one counts as another species, and so as another step. Whether such a layer would form, or last at a process's temperature, isn't tested here.", "the_layer_alone_in_rev-vdW-DF2": {"copies_by_their_bonds": {"N to 3 Mo": 11, "N to 4 Mo": 5}}, "known_errors": ["Against 9 binding energies of H, O and small molecules on Ru, Rh and Ir, derived from measurements, the mean absolute error was 0.33 eV (29% of the mean size) in rev-vdW-DF2, 0.49 (43%) in r²SCAN+rVV10, 0.33 (29%) in optB88-vdW and 0.29 (25%) in RPBE. In rev-vdW-DF2, all of them were too strong. RPBE's error is mostly that of NH₃ and two alkanes, which it binds too weakly or not at all. In rev-vdW-DF2, 7 differences between them of over 0.2 eV (0.61 on average) were 25% off, and 100% had the right sign. So rev-vdW-DF2 missed our pass mark (0.2 eV and 25%, with differences under 50% off and 85% right in sign). Trends between faces are barely tested. No measured case had a halogen, a precursor or a large ligand, or was on Mo or a compound.", "In all 26 whole reactions that were checked against tabulated enthalpies (of metal halides, carbonyls and RuO₄), all four methods put the way from the gaseous precursor to the film too far uphill, by a mean 1.6 to 1.9 eV a molecule (47% to 57% of the mean size). Their spread doesn't show this error, and how it's shared among the steps is unknown.", "That check is of clean faces. Among spectators only two values were checked, water's binding among O on Ru and CO's barrier to burning among O on Rh (with 0.44 of a layer, against the measured 0.5), and the mean absolute error was 0.18 eV (20% of the mean size) in rev-vdW-DF2, 0.33 (37%) in r²SCAN+rVV10, 0.18 (21%) in optB88-vdW and 0.27 (30%) in RPBE. These are too few for a pass.", "A lower arrangement may exist. A fragment that is no step's reactant has seldom had such a start.", "Of 161 random states and tops on covered faces, a search twice as long from another seed found one lower by over 0.1 eV for 29 (18%), by 1.12 eV at most, and only a higher one for 25. It found one for 1 of the 2 that had none.", "In 14 random cases with no spin in the narrower cells, VASP's r²SCAN+rVV10 gave the saddles' heights over their two ends within 0.008 eV of this program's on average (1.0% of their mean size), and 0.04 eV at worst."], "search": "The learned potential PET-MAD relaxed 56 starts, and then 32 changes to the lowest. The starts brought the free molecule down onto the layer or into a hole in it, or took its poses from the clean face, so a lower form may lie behind a barrier. Some were set aside, as it broke up (1 start). Another learned potential relaxed the lowest again. DFT relaxed 5 of the proposed structures. The given state is from one that was taken from the path of a step.", "reaction": "Mo(CH2CHCH2)Cp(CO)2(g) → Mo(CH2CHCH2)Cp(CO)2*", "its_energy_eV": {"covered": {"rev-vdW-DF2": -3.03, "r²SCAN+rVV10": -3.59, "optB88-vdW": -2.7, "RPBE": 0.55, "range": "4.14 eV, 168% of their mean size (0.89 eV without RPBE)", "signs": "differ, but only by RPBE's"}, "clean": {"rev-vdW-DF2": -5.17, "r²SCAN+rVV10": -5.74, "optB88-vdW": -4.85, "RPBE": -2.33}}, "rise_from_the_clean_face_eV": {"rev-vdW-DF2": 2.14, "r²SCAN+rVV10": 2.16, "optB88-vdW": 2.16, "RPBE": 2.88, "range": "0.74 eV, 32% of their mean size (0.02 eV without RPBE)", "signs": "agree"}, "entrance": "PET-MAD pressed the molecule through the layer onto the slab and lifted it off in several ways, and DFT relaxed only the highest point of the lowest one or two, with the height of its centre held and springs that keep its bonds from stretching far, which can raise it. A point whose layer then moved by over 0.8 Å is passed over, so the easiest way in may be lower. It lay 4.3 Å from the slab, and at -0.26 eV against the free molecule in rev-vdW-DF2. So no clear barrier over the gas was seen, but the potential may hide one further in.", "in_rev-vdW-DF2": {"bonded": "Mo to 4 Mo; C to 2 Mo; C to 1 Mo; C to 3 Mo (×3); H to 1 Mo; O to 2 Mo; O to 1 Mo", "bonded_on_the_clean_face": "Mo to 4 Mo; C to 3 Mo (×3); H to 1 Mo; C to 1 Mo; C to 2 Mo; O to 1 Mo; O to 2 Mo", "bonds_to_the_slab_Å": {"Mo1–Mo(s)": [2.73, 3.05, 3.18, 3.36], "C2–Mo(s)": [2.35, 2.51], "C5–Mo(s)": [2.23], "C7–Mo(s)": [2.31, 2.37, 2.51], "H8–Mo(s)": [2.16], "C20–Mo(s)": [2.07, 2.33, 2.35], "O21–Mo(s)": [2.16, 2.3], "C22–Mo(s)": [2.21, 2.25, 2.36], "O23–Mo(s)": [2.07]}, "own_bonds_Å": {"Mo1–C5": 2.34, "C2–C5": 1.5, "C5–C7": 1.54, "Mo1–C10": 2.45, "Mo1–C12": 2.4, "C10–C12": 1.41, "Mo1–C14": 2.35, "C12–C14": 1.43, "Mo1–C16": 2.37, "C14–C16": 1.42, "Mo1–C18": 2.42, "C10–C18": 1.43, "C16–C18": 1.42, "Mo1–C20": 2.05, "C20–O21": 1.36, "Mo1–C22": 2.03, "C22–O23": 1.32}, "bader_charge_e": -2.74, "bader_charges_e": {"Mo1": 1.21, "C2": -0.33, "C5": -0.38, "C7": -0.39, "C10": -0.12, "C12": -0.1, "C14": -0.12, "C16": -0.11, "C18": -0.15, "C20": -0.24, "O21": -1.07, "C22": -0.13, "O23": -1.09}, "work_function_eV": {"the_layer_alone": 3.08, "with_it": 3.0}, "wavenumbers_cm-1": "56 85 97 135 166 177 207 226 247 255 282 295 304 326 344 345 353 372 392 404 423 453 464 507 541 574 583 592 623 680 735 776 805 818 824 826 890 906 913 981 998 1006 1032 1052 1055 1059 1076 1090 1119 1141 1166 1168 1249 1346 1355 1359 1388 1418 1429 2675 2852 2976 3004 3021 3123 3131 3137 3152 3161", "to_the_nearest_spectators_Å": ["H3–H(l) 1.85", "H8–N(l) 2.60", "O23–N(l) 2.61"], "structure_Å": "Mo1 0.00 0.00 2.27; C2 0.08 -3.16 1.96; H3 -0.21 -4.11 2.44; H4 1.07 -2.87 2.32; C5 -0.97 -2.13 2.25; H6 -1.11 -1.93 3.32; C7 -2.33 -2.63 1.74; H8 -2.39 -3.73 1.97; H9 -3.13 -2.19 2.35; C10 0.20 -0.60 4.64; H11 0.15 -1.64 4.97; C12 1.38 0.07 4.24; H13 2.38 -0.35 4.20; C14 1.02 1.40 3.86; H15 1.71 2.14 3.46; C16 -0.38 1.54 4.03; H17 -0.96 2.43 3.82; C18 -0.90 0.30 4.49; H19 -1.94 0.09 4.72; C20 -0.88 1.60 1.34; O21 -1.37 2.83 1.66; C22 1.87 -0.07 1.48; O23 3.04 0.25 1.99; Mo(s) -0.88 -1.87 0.03; Mo(s) -1.96 0.63 -0.15; Mo(s) 1.75 -1.63 -0.08; Mo(s) 0.73 0.92 -0.19; Mo(s) 0.19 -4.26 -0.11; Mo(s) -2.48 -4.34 -0.09; Mo(s) -3.60 -1.82 -0.02; Mo(s) -0.22 3.34 -0.09; Mo(s) -2.93 3.30 0.04; Mo(s) 3.49 0.90 0.07; H(l) -1.07 -5.68 1.95; N(l) -3.77 -5.68 0.94; N(l) 5.02 1.75 1.17"}, "doubts": ["Some of these results are doubtful; see the notes after them."], "notes_on_the_results": {"doubts": ["On PET-MAD 19 of 112 starts of Mo(CH2CHCH2)Cp(CO)2* on the clean face broke up, so it may split as it lands. Its state is only the lowest that stayed whole."]}, "run_times": ["a search for a fragment's layers with the learned potential PET-MAD (158 atoms): 1,638 s on 16 vCPUs (AMD EPYC).", "anneals by molecular dynamics, and relaxations with a learned potential, and not DFT (132 atoms): 91 s on one shared H100.", "relaxations with a learned potential, and not DFT, 2 runs (132 to 155 atoms): 2 s each on one shared H100.", "rev-vdW-DF2 relaxation of a slab in our DFT code, 9 runs (132 to 155 atoms): 108 to 1,999 s each on 16 vCPUs (AMD EPYC, Intel Xeon).", "rev-vdW-DF2 single point on a slab in our DFT code, with a search for lower electronic states, 4 runs (132 atoms): 90 to 723 s each on 16 vCPUs (AMD EPYC).", "a search for a fragment's poses with the learned potential PET-MAD (123 atoms): 1,533 s on 16 vCPUs (AMD EPYC).", "a search for a fragment's poses among spectators with the learned potential PET-MAD (155 atoms): 2,896 s on 16 vCPUs (AMD EPYC).", "r²SCAN+rVV10 single point on a slab in our DFT code, with a search for lower electronic states, 4 runs (132 to 155 atoms): 501 to 1,843 s each on 16 vCPUs (AMD EPYC, Intel Xeon).", "optB88-vdW single point on a slab in our DFT code, with a search for lower electronic states, 4 runs (132 to 155 atoms): 146 to 221 s each on 16 vCPUs (AMD EPYC).", "RPBE single point on a slab in our DFT code, with a search for lower electronic states, 4 runs (132 to 155 atoms): 127 to 218 s each on 16 vCPUs (AMD EPYC, Intel Xeon).", "a run of our DFT code that needed more memory, 3 runs (132 to 155 atoms): 302 to 610 s each on 16 vCPUs (AMD EPYC, Intel Xeon).", "rev-vdW-DF2 single point on a slab in our DFT code, with a search for lower electronic states, 3 runs (132 to 155 atoms): 439 to 883 s each on 32 vCPUs (AMD EPYC, Intel Xeon).", "rev-vdW-DF2 force constants of an adsorbate by finite differences in our DFT code, 4 runs (155 atoms): 1,796 to 4,843 s each on 16 vCPUs (AMD EPYC, Intel Xeon).", "rev-vdW-DF2 relaxation with a molecule's height held in our DFT code, with the learned potential PET-MAD choosing the steps, 2 runs (155 atoms): 657 to 1,003 s each on 16 vCPUs (AMD EPYC, Intel Xeon)."]}